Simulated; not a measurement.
{"formula": "La2MgHfO6", "space_group": "R-3", "property": "effective masses", "method": {"name": "r²SCAN without spin–orbit coupling or phonons, as the bare bands' conductivity masses, averaged over each edge's carriers at 300 K", "program": "The DFT code and BoltzTraP2 26.3.1"}, "notes": ["A carrier's mass is the harmonic mean over directions.", "The distance to the next band is the least at one k-point, among the states within 0.1 eV of the edge.", "Coordinates of k are in the reciprocal axes of the conventional cell.", "The remaining notes are on the crystal's structure and ground state.", "The gap in r²SCAN is typically 20 to 30% too narrow, by our tests."], "caution": "Some of these results are doubtful; see the notes after them.", "structure": {"cell": {"a": 5.732, "c": 13.78}, "sites": [["La", "6c", 0, 0, 0.2481], ["Mg", "3a", 0, 0, 0], ["Hf", "3b", 0, 0, 0.5], ["O", "18f", 0.0008, 0.4145, 0.2498]], "relaxed_in": "r²SCAN", "starting_structure": "a calculated one from the Alexandria database"}, "values": {"electron_mass_mₑ": 3.9, "electron_masses_by_direction_mₑ": {"in the ab plane": 4.8, "along c": 2.9}, "electron_density_of_states_mass_mₑ": 7.5, "effective_density_of_conduction_states_at_300_K_per_cm3": 5.1e+20, "conduction_bottom_at": "zone-boundary point k = (0.5, 0, 0.5)", "distance_to_the_next_conduction_band_eV": 0.09, "hole_mass_mₑ": 1.5, "hole_masses_by_direction_mₑ": {"in the ab plane": 2.9, "along c": 0.79}, "hole_density_of_states_mass_mₑ": 1.7, "effective_density_of_valence_states_at_300_K_per_cm3": 5.6e+19, "valence_top_at": "Γ", "distance_to_the_next_valence_band_eV": 0.18}, "ground_state": {"method": "r²SCAN", "program": "dft", "energy_above_hull_meV_per_atom": 18, "magnetic_order": "none"}, "notes_on_the_results": {"notes": ["The remaining notes are on the crystal's structure and ground state.", "The crystal lies 18 meV per atom above another structure of this formula, one from Alexandria in space group P2_1/c."], "on_the_method": {"known_error": "We have no test on bands as narrow as its electrons', whose masses depend strongly on the functional, and whose real carriers often hop as small polarons, while in our tests the holes' masses of nine semiconductors were 13% off HSE06's."}}, "run_times": {"this_property": ["r²SCAN single point with band energies (10 atoms, 4×4×4 k-mesh, bands at 74 k-points): 8 s on 4 vCPUs (AMD EPYC).", "r²SCAN single point with band energies, 4 runs (10 atoms, 4×4×4 k-mesh): from 8 s to 10 s (both of those: bands at 320 k-points) on 16 vCPUs (AMD EPYC), summing to 37 s.", "BoltzTraP2, band interpolation and Boltzmann transport (10 atoms, 11 bands, 595 irreducible k-points): 11 s on 4 vCPUs (AMD EPYC).", "Together these used 11 vCPU-minutes."]}}